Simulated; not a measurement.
{"formula": "C6H13CdNO9", "space_group": "P2_1", "property": "refractive index and optical absorption", "method": {"name": "r²SCAN+rVV10 by independent particles, moved to HSE06's gap, without excitons, local fields, phonons or spin–orbit coupling", "program": "dft", "known_error": "In our tests on 54 crystals with direct gaps over 1.2 eV, it missed the refractive index measured below the gap by 3% on average, while Abbe numbers were about a quarter too high, and absorption near the edge was often only half the measured."}, "notes": ["Local fields would lower the index and the absorption most for light polarised perpendicular to its layers. In our tests on four layered semiconductors, that index less the one within the layers was 0.2 to 0.6 too high, so a large birefringence may be half the real one, and a small one many times too small or of the wrong sign.", "The onsets share the error of HSE06's gap. In our tests on 19 crystals other than halides to which it gave over 6 eV, HSE06 missed the measured gap, mostly an edge of absorption, by 0.65 eV on average, and was usually too narrow.", "The remaining notes are on the crystal's structure and ground state.", "The gap in r²SCAN+rVV10 is typically 20 to 30% too narrow, by our tests."], "structure": {"cell": {"a": 6.899, "b": 8.326, "c": 9.639, "beta": 110.02}, "sites": [["N", "2a", 0.0049, 0.0105, 0.2723], ["H", "2a", 0.0693, 0.049, 0.3814], ["H", "2a", 0.0688, 0.6069, 0.7899], ["H", "2a", 0.1218, 0.9736, 0.2374], ["H", "2a", 0.0998, 0.4185, 0.7343], ["H", "2a", 0.0879, 0.6998, 0.107], ["H", "2a", 0.1271, 0.5293, 0.3671], ["H", "2a", 0.1188, 0.7228, 0.5224], ["H", "2a", 0.2372, 0.3571, 0.3184], ["H", "2a", 0.2362, 0.7951, 0.674], ["H", "2a", 0.3723, 0.1692, 0.183], ["H", "2a", 0.441, -0.0078, 0.5755], ["H", "2a", 0.4617, 0.6822, 0.4472], ["H", "2a", 0.459, 0.5989, 0.6852], ["Cd", "2a", 0.4175, 0.8757, 0.0633], ["C", "2a", 0.032, 0.9457, 0.8492], ["C", "2a", 0.1669, 0.4732, 0.2778], ["C", "2a", 0.2988, 0.1877, 0.6431], ["C", "2a", 0.3166, 0.5804, 0.2348], ["C", "2a", 0.3748, 0.5017, 0.1102], ["C", "2a", 0.4902, 0.1079, 0.6293], ["O", "2a", 0.073, 0.0292, 0.9645], ["O", "2a", 0.155, 0.8388, 0.8349], ["O", "2a", 0.1301, 0.1477, 0.5476], ["O", "2a", 0.2183, 0.7321, 0.184], ["O", "2a", 0.2592, 0.7458, 0.5891], ["O", "2a", 0.311, 0.2927, 0.7405], ["O", "2a", 0.4082, 0.0696, 0.2407], ["O", "2a", 0.3812, 0.3518, 0.102], ["O", "2a", 0.4233, 0.592, 0.0218]], "relaxed_in": "r²SCAN+rVV10", "starting_structure": "a measured one from the Crystallography Open Database"}, "values": {"refractive_index_at_long_wavelengths": 1.6, "electronic_permittivity": 2.55, "refractive_index_at_589_nm": 1.61, "refractive_index_at_589_nm_by_polarisation": {"at 16° from a": 1.59, "at 36° from c": 1.62, "along b": 1.63}, "birefringence_at_long_wavelengths": 0.037, "birefringence_at_589_nm": 0.039, "abbe_number": 61, "onset_of_direct_absorption_at_1_per_μm_eV": 6.77, "onset_above_band_gap_eV": 0.36, "onset_of_direct_absorption_at_10_per_μm_eV": 7.26, "direct_absorption_at_589_nm_per_μm": 0, "efficiency_of_an_ideal_solar_cell_0.5_μm_thick_by_direct_absorption_percent": 0.0}, "ground_state": {"method": "r²SCAN+rVV10", "program": "dft", "energy_above_hull_meV_per_atom": 82, "magnetic_order": "none"}, "notes_on_the_results": {"notes": ["Every transition is moved up by 1.27 eV, which makes the least direct gap 6.46 eV, as in HSE06. The band gap in HSE06 is 6.40 eV, and without phonons nothing is absorbed between the two.", "The transition across r²SCAN+rVV10's least direct gap, at Γ, is forbidden or nearly so: its Kane energy 2|p|²/m is under 0.01 eV. The first transition at that point whose mean Kane energy is 1 eV or more lies 1.57 eV higher.", "Direct absorption that is under 1 per μm, but can still matter in a thick piece, begins at the least direct gap of 6.46 eV.", "Some polarisation reaches 1 per μm at 6.67 eV, and at 6.85 eV all of them do, a spread of 0.18 eV. The first polarisation lies at 28° from c and the last at 31° from a, 74° apart.", "Up to 13 eV, the mean ε₂, smoothed by 0.1 eV, has peaks of 3.4 at 8.1 eV and 2.2 at 10.2 eV."]}, "run_times": {"this_property": ["HSE06 single point with band energies (60 atoms, 12 k-points, bands at 7 k-points): 46 s on 16 vCPUs (AMD EPYC).", "r²SCAN+rVV10 single point with independent-particle optics (60 atoms, 36 k-points, 250 bands, k·p interpolation between the k-points): 64 s on 16 vCPUs (AMD EPYC).", "r²SCAN+rVV10 single point with independent-particle optics (60 atoms, 36 k-points, 1 k-point for the optics, 93 empty bands): 44 s on 16 vCPUs (AMD EPYC).", "Together these used 41 vCPU-minutes."]}}